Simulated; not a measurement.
{"formula": "MgNi5Ga4", "space_group": "P4/mmm", "property": "plasma frequency and Fermi velocity", "method": {"name": "r²SCAN", "program": "The DFT code and BoltzTraP2 26.3.1", "known_error": "In our tests on 28 metals, its plasma frequencies missed the measured ones by 13% in the median and were mostly too high, most of all in the magnets Fe and FeSn, at 1.7 and 2.6 times the measured."}, "notes": ["BoltzTraP2 interpolated the bands from 2640 irreducible k-points. The sums over the Fermi surface are at 300 K, without spin–orbit coupling. The plasma frequency is Drude's, unscreened. All electrons are taken to have one mean free path λ, which isn't calculated. Correlations that make electrons heavier are left out."], "values": {"plasma_frequency_eV": 6.26, "rms_fermi_velocity_1e5_m_per_s": 6.25, "resistivity_times_mean_free_path_1e-16_ohm_m2": 8.16, "lowest_plasma_frequency_eV": 5.14, "highest_plasma_frequency_eV": 6.74, "resistivity_times_mean_free_path_along_best_axis_1e-16_ohm_m2": 7.14, "resistivity_times_mean_free_path_along_worst_axis_1e-16_ohm_m2": 11.4}, "structure": {"cell": {"a": 2.905, "c": 14.598}, "sites": [["Mg", "1a", 0, 0, 0], ["Ni", "1d", 0.5, 0.5, 0.5], ["Ni", "2h", 0.5, 0.5, 0.1187], ["Ni", "2h", 0.5, 0.5, 0.3077], ["Ga", "2g", 0, 0, 0.2071], ["Ga", "2g", 0, 0, 0.403]], "relaxed_in": "r²SCAN", "starting_structure": "a calculated one from the Alexandria database"}, "ground_state": {"method": "r²SCAN", "program": "dft", "energy_above_hull_meV_per_atom": 47, "magnetic_order": "none"}, "notes_on_the_results": {"notes": ["The plasma frequency is 6.74 eV in the ab plane and 5.14 along c, with a root mean square of 6.26. On their own k-mesh, these sums have 0.47 states per eV and atom at the Fermi level.", "The resistivity times λ is 7.14 × 10⁻¹⁶ Ω m² in the ab plane and 11.4 along c, with a harmonic mean of 8.16."]}, "run_times": {"this_property": ["r²SCAN single point with band energies (10 atoms, 392 k-points, bands at 77 k-points): 16 s on 4 vCPUs (AMD EPYC).", "r²SCAN single point with band energies, 10 runs (10 atoms, 392 k-points): from 11 s (bands at 180 k-points) to 27 s (bands at 1,056 k-points) on 16 vCPUs (AMD EPYC), summing to 2.8 min.", "BoltzTraP2, band interpolation and Boltzmann transport, 5 runs (10 atoms, 6 bands): from 8 s (77 irreducible k-points) to 64 s (2,640 irreducible k-points) on 4 vCPUs (AMD EPYC), summing to 1.8 min.", "Together these used 54 vCPU-minutes."]}}